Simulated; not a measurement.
{"material": "amorphous Ba₀.₇Hf₀.₃O₀.₇₉N₀.₃₄ on 4H-SiC", "family": "amorphous insulators on GaN and silicon carbide", "design": {"channel": "4H-SiC", "host": "Ba", "guest": "Hf", "share": 0.3, "nitrogen": 0.3}, "what": "one periodic stack of amorphous Ba₀.₇Hf₀.₃O₀.₇₉N₀.₃₄ and 4H-SiC(0001), with two interfaces", "formula": "Ba30Hf13C120H24N18O41Si120", "method": "Quenched from the melt with the learned potential PET-MAD, and partly relaxed in r²SCAN with the channel's inner planes held. The barriers use this stack's line-up, HSE06 edges for the channel, and dielectric-dependent PBE0 edges for the vibrating glass. The channel is two mirrored halves, whose backs are capped with hydrogen and face each other across a gap.", "check_against_measurements": {"summary": "Barriers for holes were compared with 18 photoemission values from three groups, mostly of simple oxides on GaN. A change of insulator within one group's values was 0.63 eV off, against 1.03 eV for predicting no change, but among the metal oxides alone it was hardly better than predicting no change. Barriers for electrons failed the same check (1.6 eV off, no better than no change), and oxynitrides, the interface's own dipole and the other properties are unchecked.", "properties": {"barrier for holes": {"bar": "missed, with an error in a change of 0.63 eV, where 0.5 was allowed and predicting no change gives 1.03", "least_change_taken_as_resolved": "0.65 eV"}}, "failed": {"barrier for electrons": "an error in a change of 1.63 eV, against a bar of 0.50 and 1.60 for predicting no change"}}, "known_limit": "Against 12 measured cases on GaN and SiC, ten of this method's conduction edges were within about 0.8 eV, as often high as low. MgO's was about 3 eV too low, and that of an oxide of Al and Ti 1.5 eV too high. So a change in the barrier for electrons between insulators was no better than predicting none.", "caveats": ["By our own rule, a cell is partly crystallised if its cations' strongest Bragg peak is over half a perfect crystal's. Glassy ones have 0.15 to 0.4 of it, and some lie between.", "The hybrid's gaps of these glasses can miss those of real films by about 2 eV either way. Silica's is 9.9 eV against a measured 8.9 (Afanas'ev and Stesmans, 2000), and MgO's barriers on GaN are 2.3 eV for holes and 0.1 for electrons, against a measured 1.2 and 2.8 (Supardan and colleagues, 2019)."], "quench_ps": 13.8, "partly_crystallised": false, "strongest_bragg_peak_of_the_cations": 0.242, "barriers_ev": {"electrons": -0.161, "holes": 0.195}, "r2scan_gap_at_one_k_point_ev": 0.926, "largest_force_left_ev_angstrom": 0.216, "structure_from_learned_potential": {"lattice_angstrom": [[9.228, 5.328, 0.0], [-9.228, 5.328, 0.0], [0.0, 0.0, 53.396]], "sites_fractional": [["Si", 0.0014, 0.5049, 0.515], ["Si", 0.1691, 0.8357, 0.5164], ["Si", 0.9956, 0.9945, 0.5146], ["Si", 0.1643, 0.3344, 0.514], ["Si", 0.3302, 0.6663, 0.5148], ["Si", 0.3314, 0.1667, 0.505], ["Si", 0.4902, 0.4901, 0.5156], ["Si", 0.6665, 0.839, 0.5135], ["Si", 0.5039, 0.0007, 0.5124], ["Si", 0.6633, 0.3294, 0.5142], ["Si", 0.8331, 0.6652, 0.506], ["Si", 0.835, 0.1681, 0.5146], ["C", 0.1662, 0.6702, 0.5024], ["C", 0.3335, 0.9995, 0.5014], ["C", 0.1621, 0.1642, 0.5018], ["C", 0.3314, 0.4994, 0.5017], ["C", 0.4985, 0.8319, 0.5011], ["C", 0.5005, 0.3331, 0.5008], ["C", 0.6633, 0.6649, 0.5032], ["C", 0.8346, 0.0011, 0.5016], ["C", 0.6686, 0.1679, 0.5014], ["C", 0.8303, 0.4965, 0.5015], ["C", 0.0017, 0.8326, 0.5017], ["C", 0.9995, 0.3362, 0.5021], ["Si", 0.1667, 0.6671, 0.467], ["Si", 0.3335, 0.9986, 0.4655], ["Si", 0.1647, 0.1666, 0.4656], ["Si", 0.3326, 0.5003, 0.4667], ["Si", 0.4998, 0.833, 0.4662], ["Si", 0.5008, 0.3341, 0.4654], ["Si", 0.6648, 0.6665, 0.4661], ["Si", 0.8333, 0.0006, 0.4665], ["Si", 0.6676, 0.1669, 0.4663], ["Si", 0.8333, 0.4984, 0.4657], ["Si", 0.0011, 0.8335, 0.4658], ["Si", 0.0002, 0.3346, 0.4668], ["C", 0.1667, 0.5, 0.4544], ["C", 0.3333, 0.8333, 0.4544], ["C", 0.1667, 1.0, 0.4544], ["C", 0.3333, 0.3333, 0.4544], ["C", 0.5, 0.6667, 0.4544], ["C", 0.5, 0.1667, 0.4544], ["C", 0.6667, 0.5, 0.4544], ["C", 0.8333, 0.8333, 0.4544], ["C", 0.6667, 1.0, 0.4544], ["C", 0.8333, 0.3333, 0.4544], ["C", 0.0, 0.6667, 0.4544], ["C", 0.0, 0.1667, 0.4544], ["Si", 0.1667, 0.5, 0.4189], ["Si", 0.3333, 0.8333, 0.4189], ["Si", 0.1667, 1.0, 0.4189], ["Si", 0.3333, 0.3333, 0.4189], ["Si", 0.5, 0.6667, 0.4189], ["Si", 0.5, 0.1667, 0.4189], ["Si", 0.6667, 0.5, 0.4189], ["Si", 0.8333, 0.8333, 0.4189], ["Si", 0.6667, 1.0, 0.4189], ["Si", 0.8333, 0.3333, 0.4189], ["Si", 0.0, 0.6667, 0.4189], ["Si", 0.0, 0.1667, 0.4189], ["C", 0.1667, 0.6667, 0.4071], ["C", 0.3333, 0.0, 0.4071], ["C", 0.1667, 0.1667, 0.4071], ["C", 0.3333, 0.5, 0.4071], ["C", 0.5, 0.8333, 0.4071], ["C", 0.5, 0.3333, 0.4071], ["C", 0.6667, 0.6667, 0.4071], ["C", 0.8333, 0.0, 0.4071], ["C", 0.6667, 0.1667, 0.4071], ["C", 0.8333, 0.5, 0.4071], ["C", 0.0, 0.8333, 0.4071], ["C", 0.0, 0.3333, 0.4071], ["Si", 0.1667, 0.6667, 0.3718], ["Si", 0.3333, 0.0, 0.3718], ["Si", 0.1667, 0.1667, 0.3718], ["Si", 0.3333, 0.5, 0.3718], ["Si", 0.5, 0.8333, 0.3718], ["Si", 0.5, 0.3333, 0.3718], ["Si", 0.6667, 0.6667, 0.3718], ["Si", 0.8333, 0.0, 0.3718], ["Si", 0.6667, 0.1667, 0.3718], ["Si", 0.8333, 0.5, 0.3718], ["Si", 0.0, 0.8333, 0.3718], ["Si", 0.0, 0.3333, 0.3718], ["C", 1.0, 0.5, 0.3601], ["C", 0.1667, 0.8333, 0.3601], ["C", 0.0, 0.0, 0.3601], ["C", 0.1667, 0.3333, 0.3601], ["C", 0.3333, 0.6667, 0.3601], ["C", 0.3333, 0.1667, 0.3601], ["C", 0.5, 0.5, 0.3601], ["C", 0.6667, 0.8333, 0.3601], ["C", 0.5, 1.0, 0.3601], ["C", 0.6667, 0.3333, 0.3601], ["C", 0.8333, 0.6667, 0.3601], ["C", 0.8333, 0.1667, 0.3601], ["Si", 1.0, 0.5, 0.3246], ["Si", 0.1667, 0.8333, 0.3246], ["Si", 0.0, 0.0, 0.3246], ["Si", 0.1667, 0.3333, 0.3246], ["Si", 0.3333, 0.6667, 0.3246], ["Si", 0.3333, 0.1667, 0.3246], ["Si", 0.5, 0.5, 0.3246], ["Si", 0.6667, 0.8333, 0.3246], ["Si", 0.5, 1.0, 0.3246], ["Si", 0.6667, 0.3333, 0.3246], ["Si", 0.8333, 0.6667, 0.3246], ["Si", 0.8333, 0.1667, 0.3246], ["C", 0.1667, 0.6667, 0.3128], ["C", 0.3333, 0.0, 0.3128], ["C", 0.1667, 0.1667, 0.3128], ["C", 0.3333, 0.5, 0.3128], ["C", 0.5, 0.8333, 0.3128], ["C", 0.5, 0.3333, 0.3128], ["C", 0.6667, 0.6667, 0.3128], ["C", 0.8333, 0.0, 0.3128], ["C", 0.6667, 0.1667, 0.3128], ["C", 0.8333, 0.5, 0.3128], ["C", 0.0, 0.8333, 0.3128], ["C", 0.0, 0.3333, 0.3128], ["H", 0.1667, 0.6667, 0.2928], ["H", 0.3333, 0.0, 0.2928], ["H", 0.1667, 0.1667, 0.2928], ["H", 0.3333, 0.5, 0.2928], ["H", 0.5, 0.8333, 0.2928], ["H", 0.5, 0.3333, 0.2928], ["H", 0.6667, 0.6667, 0.2928], ["H", 0.8333, 0.0, 0.2928], ["H", 0.6667, 0.1667, 0.2928], ["H", 0.8333, 0.5, 0.2928], ["H", 0.0, 0.8333, 0.2928], ["H", 0.0, 0.3333, 0.2928], ["Si", 0.0062, 0.5091, 0.9992], ["Si", 0.1849, 0.8615, 0.001], ["Si", 0.9959, 0.999, 0.9984], ["Si", 0.1726, 0.3337, 0.9947], ["Si", 0.3339, 0.6738, 0.9986], ["Si", 0.3193, 0.1407, 0.0], ["Si", 0.497, 0.5012, 0.9981], ["Si", 0.672, 0.8382, 0.9992], ["Si", 0.5041, 0.0025, 0.0117], ["Si", 0.6552, 0.3291, 0.9997], ["Si", 0.8335, 0.6645, 0.999], ["Si", 0.8355, 0.1772, 0.9973], ["C", 0.1703, 0.6784, 0.0106], ["C", 0.3409, 0.003, 0.0173], ["C", 0.1641, 0.1635, 0.0104], ["C", 0.333, 0.5046, 0.0101], ["C", 0.5031, 0.8341, 0.0123], ["C", 0.489, 0.3269, 0.0103], ["C", 0.6678, 0.6677, 0.0109], ["C", 0.834, 0.0071, 0.0107], ["C", 0.6693, 0.1714, 0.0124], ["C", 0.8305, 0.4964, 0.0108], ["C", 0.0022, 0.8352, 0.0109], ["C", 0.0057, 0.3396, 0.0098], ["Si", 0.1666, 0.6682, 0.0467], ["Si", 0.3328, 0.0003, 0.0507], ["Si", 0.1661, 0.1671, 0.0462], ["Si", 0.3323, 0.4999, 0.0459], ["Si", 0.5002, 0.8311, 0.0482], ["Si", 0.4971, 0.3323, 0.0464], ["Si", 0.6672, 0.6669, 0.0465], ["Si", 0.8347, 0.002, 0.0463], ["Si", 0.6691, 0.1695, 0.0483], ["Si", 0.8328, 0.4994, 0.0466], ["Si", 0.0, 0.8333, 0.0467], ["Si", 0.0021, 0.3341, 0.0458], ["C", 0.1667, 0.5, 0.0588], ["C", 0.3333, 0.8333, 0.0588], ["C", 0.1667, 1.0, 0.0588], ["C", 0.3333, 0.3333, 0.0588], ["C", 0.5, 0.6667, 0.0588], ["C", 0.5, 0.1667, 0.0588], ["C", 0.6667, 0.5, 0.0588], ["C", 0.8333, 0.8333, 0.0588], ["C", 0.6667, 1.0, 0.0588], ["C", 0.8333, 0.3333, 0.0588], ["C", 0.0, 0.6667, 0.0588], ["C", 0.0, 0.1667, 0.0588], ["Si", 0.1667, 0.5, 0.0943], ["Si", 0.3333, 0.8333, 0.0943], ["Si", 0.1667, 1.0, 0.0943], ["Si", 0.3333, 0.3333, 0.0943], ["Si", 0.5, 0.6667, 0.0943], ["Si", 0.5, 0.1667, 0.0943], ["Si", 0.6667, 0.5, 0.0943], ["Si", 0.8333, 0.8333, 0.0943], ["Si", 0.6667, 1.0, 0.0943], ["Si", 0.8333, 0.3333, 0.0943], ["Si", 0.0, 0.6667, 0.0943], ["Si", 0.0, 0.1667, 0.0943], ["C", 0.1667, 0.6667, 0.1061], ["C", 0.3333, 0.0, 0.1061], ["C", 0.1667, 0.1667, 0.1061], ["C", 0.3333, 0.5, 0.1061], ["C", 0.5, 0.8333, 0.1061], ["C", 0.5, 0.3333, 0.1061], ["C", 0.6667, 0.6667, 0.1061], ["C", 0.8333, 0.0, 0.1061], ["C", 0.6667, 0.1667, 0.1061], ["C", 0.8333, 0.5, 0.1061], ["C", 0.0, 0.8333, 0.1061], ["C", 0.0, 0.3333, 0.1061], ["Si", 0.1667, 0.6667, 0.1415], ["Si", 0.3333, 0.0, 0.1415], ["Si", 0.1667, 0.1667, 0.1415], ["Si", 0.3333, 0.5, 0.1415], ["Si", 0.5, 0.8333, 0.1415], ["Si", 0.5, 0.3333, 0.1415], ["Si", 0.6667, 0.6667, 0.1415], ["Si", 0.8333, 0.0, 0.1415], ["Si", 0.6667, 0.1667, 0.1415], ["Si", 0.8333, 0.5, 0.1415], ["Si", 0.0, 0.8333, 0.1415], ["Si", 0.0, 0.3333, 0.1415], ["C", 1.0, 0.5, 0.1532], ["C", 0.1667, 0.8333, 0.1532], ["C", 0.0, 0.0, 0.1532], ["C", 0.1667, 0.3333, 0.1532], ["C", 0.3333, 0.6667, 0.1532], ["C", 0.3333, 0.1667, 0.1532], ["C", 0.5, 0.5, 0.1532], ["C", 0.6667, 0.8333, 0.1532], ["C", 0.5, 1.0, 0.1532], ["C", 0.6667, 0.3333, 0.1532], ["C", 0.8333, 0.6667, 0.1532], ["C", 0.8333, 0.1667, 0.1532], ["Si", 1.0, 0.5, 0.1886], ["Si", 0.1667, 0.8333, 0.1886], ["Si", 0.0, 0.0, 0.1886], ["Si", 0.1667, 0.3333, 0.1886], ["Si", 0.3333, 0.6667, 0.1886], ["Si", 0.3333, 0.1667, 0.1886], ["Si", 0.5, 0.5, 0.1886], ["Si", 0.6667, 0.8333, 0.1886], ["Si", 0.5, 1.0, 0.1886], ["Si", 0.6667, 0.3333, 0.1886], ["Si", 0.8333, 0.6667, 0.1886], ["Si", 0.8333, 0.1667, 0.1886], ["C", 0.1667, 0.6667, 0.2004], ["C", 0.3333, 0.0, 0.2004], ["C", 0.1667, 0.1667, 0.2004], ["C", 0.3333, 0.5, 0.2004], ["C", 0.5, 0.8333, 0.2004], ["C", 0.5, 0.3333, 0.2004], ["C", 0.6667, 0.6667, 0.2004], ["C", 0.8333, 0.0, 0.2004], ["C", 0.6667, 0.1667, 0.2004], ["C", 0.8333, 0.5, 0.2004], ["C", 0.0, 0.8333, 0.2004], ["C", 0.0, 0.3333, 0.2004], ["H", 0.1667, 0.6667, 0.2205], ["H", 0.3333, 0.0, 0.2205], ["H", 0.1667, 0.1667, 0.2205], ["H", 0.3333, 0.5, 0.2205], ["H", 0.5, 0.8333, 0.2205], ["H", 0.5, 0.3333, 0.2205], ["H", 0.6667, 0.6667, 0.2205], ["H", 0.8333, 0.0, 0.2205], ["H", 0.6667, 0.1667, 0.2205], ["H", 0.8333, 0.5, 0.2205], ["H", 0.0, 0.8333, 0.2205], ["H", 0.0, 0.3333, 0.2205], ["O", 0.2871, 0.6868, 0.8717], ["Ba", 0.4969, 0.9353, 0.7101], ["Ba", 0.3938, 0.2783, 0.9418], ["O", 0.5888, 0.3475, 0.8722], ["Ba", 0.0658, 0.8317, 0.5954], ["Ba", 0.3738, 0.9669, 0.8759], ["N", 0.1845, 0.3284, 0.9634], ["Ba", 0.2928, 0.3257, 0.6349], ["O", 0.9815, 0.9773, 0.9682], ["O", 0.4165, 0.6284, 0.7081], ["O", 0.8551, 0.6051, 0.6885], ["Ba", 0.8315, 0.3404, 0.5738], ["N", 0.2644, 0.0057, 0.9739], ["O", 0.2899, 0.2899, 0.8936], ["O", 0.5212, 0.8195, 0.9167], ["O", 0.1629, 0.3262, 0.5441], ["O", 0.127, 0.596, 0.6983], ["O", 0.8253, 0.1469, 0.8294], ["N", 0.6675, 0.638, 0.7475], ["N", 0.4799, 0.4641, 0.5465], ["Ba", 0.9034, 0.4265, 0.6659], ["O", 0.5012, 0.5032, 0.9678], ["O", 0.1609, 0.1849, 0.8434], ["Hf", 0.1088, 0.6301, 0.8514], ["O", 0.2035, 0.3896, 0.595], ["N", 0.3298, 0.6662, 0.5466], ["O", 0.5029, 0.9987, 0.5426], ["Hf", 0.7595, 0.3489, 0.8919], ["O", 0.8428, 0.9101, 0.903], ["Ba", 0.6654, 0.6794, 0.9372], ["O", 0.1464, 0.439, 0.6567], ["Hf", 0.3806, 0.3041, 0.8604], ["Ba", 0.794, 0.4924, 0.7312], ["N", 0.8926, 0.883, 0.8226], ["O", 0.8356, 0.6553, 0.9685], ["O", 0.9857, 0.5141, 0.5448], ["N", 0.496, 0.9445, 0.5978], ["N", 0.34, 0.427, 0.7643], ["Ba", 0.1672, 0.3502, 0.8051], ["Hf", 0.3357, 0.499, 0.5654], ["Ba", 0.6341, 0.83, 0.6243], ["O", 0.3767, 0.1276, 0.8418], ["N", 0.4993, 0.6685, 0.5866], ["Hf", 0.4962, 0.242, 0.6885], ["O", 0.9936, 0.6426, 0.7624], ["Hf", 0.4689, 0.5145, 0.7342], ["N", 0.6972, 0.1321, 0.8879], ["O", 0.357, 0.9139, 0.7473], ["O", 0.6634, 0.8465, 0.9692], ["O", 0.1822, 0.0065, 0.7936], ["Ba", 0.3896, 0.1237, 0.566], ["O", 0.2609, 0.0827, 0.6094], ["O", 0.4414, 0.6031, 0.6515], ["Ba", 0.2273, 0.5394, 0.9343], ["O", 0.9951, 0.9801, 0.5443], ["Hf", 0.6739, 0.9293, 0.8925], ["Ba", 0.5663, 0.5868, 0.7937], ["N", 0.5346, 0.8048, 0.8117], ["Ba", 0.0072, 0.2506, 0.8704], ["Ba", 0.995, 0.1256, 0.5784], ["O", 0.9298, 0.3699, 0.9188], ["Ba", 0.6364, 0.6076, 0.6787], ["Hf", 0.4992, 0.8372, 0.5661], ["Ba", 0.3184, 0.8477, 0.7954], ["Ba", 0.4335, 0.0481, 0.6357], ["O", 0.6663, 0.8466, 0.5439], ["Ba", 0.8192, 0.7098, 0.8648], ["O", 0.3402, 0.7086, 0.969], ["N", 0.6278, 0.8204, 0.8602], ["Ba", 0.1921, 0.6232, 0.7434], ["O", 0.6519, 0.1947, 0.6916], ["O", 0.3155, 0.0576, 0.6882], ["Hf", 0.2935, 0.6057, 0.677], ["O", 0.6329, 0.3099, 0.9693], ["O", 0.0365, 0.6588, 0.6311], ["N", 0.1168, 0.8244, 0.8491], ["N", 0.4941, 0.3561, 0.7179], ["Ba", 0.9661, 0.1411, 0.9371], ["O", 0.6543, 0.3266, 0.5443], ["Ba", 0.6883, 0.2732, 0.832], ["Ba", 0.9301, 0.8209, 0.772], ["Hf", 0.7312, 0.9315, 0.8283], ["Ba", 0.2449, 0.6286, 0.6169], ["Ba", 0.0996, 0.8021, 0.6738], ["Ba", 0.7211, 0.6714, 0.5669], ["O", 0.3509, 0.8034, 0.6649], ["O", 0.7168, 0.4321, 0.9231], ["O", 0.8543, 0.8654, 0.6015], ["Hf", 0.1206, 0.9915, 0.829], ["Hf", 0.4165, 0.6684, 0.8426], ["O", 0.8377, 0.1691, 0.5448], ["Ba", 0.5332, 0.9718, 0.9533], ["O", 0.1819, 0.8658, 0.5458], ["N", 0.4242, 0.4829, 0.8396], ["N", 0.2123, 0.5983, 0.8229], ["N", 0.8131, 0.1973, 0.9661], ["Ba", 0.31, 0.136, 0.7495], ["O", 0.5279, 0.3487, 0.657], ["Ba", 0.0553, 0.823, 0.9464], ["N", 0.9074, 0.4616, 0.8637], ["O", 0.0114, 0.5283, 0.9678], ["Hf", 0.8284, 0.3816, 0.9502]]}, "structure_after_r2scan": {"lattice_angstrom": [[9.228, 5.328, 0.0], [-9.228, 5.328, 0.0], [0.0, 0.0, 53.396]], "sites_fractional": [["Si", 0.0, 0.5039, 0.5149], ["Si", 0.168, 0.8342, 0.516], ["Si", 0.9951, 0.9931, 0.5145], ["Si", 0.1624, 0.3325, 0.5137], ["Si", 0.3293, 0.6652, 0.5149], ["Si", 0.3308, 0.166, 0.5051], ["Si", 0.4876, 0.4874, 0.5155], ["Si", 0.6659, 0.8376, 0.5138], ["Si", 0.5036, 0.9992, 0.5128], ["Si", 0.6632, 0.3291, 0.514], ["Si", 0.8327, 0.6647, 0.5062], ["Si", 0.8339, 0.1669, 0.5145], ["C", 0.1655, 0.6687, 0.5023], ["C", 0.3335, 0.9991, 0.5015], ["C", 0.1615, 0.1631, 0.5016], ["C", 0.33, 0.4982, 0.5017], ["C", 0.4982, 0.831, 0.5013], ["C", 0.4997, 0.332, 0.5007], ["C", 0.6622, 0.6635, 0.5033], ["C", 0.8335, 0.9998, 0.5018], ["C", 0.6677, 0.1667, 0.5015], ["C", 0.8298, 0.4962, 0.5013], ["C", 0.001, 0.8317, 0.5015], ["C", 0.9982, 0.3351, 0.502], ["Si", 0.1666, 0.6667, 0.467], ["Si", 0.3337, 0.9987, 0.4656], ["Si", 0.1647, 0.1664, 0.4656], ["Si", 0.3323, 0.5, 0.4667], ["Si", 0.4999, 0.8329, 0.4664], ["Si", 0.5006, 0.3336, 0.4653], ["Si", 0.6648, 0.6662, 0.4662], ["Si", 0.8331, 0.0004, 0.4666], ["Si", 0.6674, 0.1666, 0.4665], ["Si", 0.8332, 0.4984, 0.4657], ["Si", 0.0008, 0.8331, 0.4658], ["Si", 0.0001, 0.3345, 0.4668], ["C", 0.1667, 0.5, 0.4544], ["C", 0.3333, 0.8333, 0.4544], ["C", 0.1667, 1.0, 0.4544], ["C", 0.3333, 0.3333, 0.4544], ["C", 0.5, 0.6667, 0.4544], ["C", 0.5, 0.1667, 0.4544], ["C", 0.6667, 0.5, 0.4544], ["C", 0.8333, 0.8333, 0.4544], ["C", 0.6667, 1.0, 0.4544], ["C", 0.8333, 0.3333, 0.4544], ["C", 0.0, 0.6667, 0.4544], ["C", 0.0, 0.1667, 0.4544], ["Si", 0.1667, 0.5, 0.4189], ["Si", 0.3333, 0.8333, 0.4189], ["Si", 0.1667, 1.0, 0.4189], ["Si", 0.3333, 0.3333, 0.4189], ["Si", 0.5, 0.6667, 0.4189], ["Si", 0.5, 0.1667, 0.4189], ["Si", 0.6667, 0.5, 0.4189], ["Si", 0.8333, 0.8333, 0.4189], ["Si", 0.6667, 1.0, 0.4189], ["Si", 0.8333, 0.3333, 0.4189], ["Si", 0.0, 0.6667, 0.4189], ["Si", 0.0, 0.1667, 0.4189], ["C", 0.1667, 0.6667, 0.4071], ["C", 0.3333, 0.0, 0.4071], ["C", 0.1667, 0.1667, 0.4071], ["C", 0.3333, 0.5, 0.4071], ["C", 0.5, 0.8333, 0.4071], ["C", 0.5, 0.3333, 0.4071], ["C", 0.6667, 0.6667, 0.4071], ["C", 0.8333, 0.0, 0.4071], ["C", 0.6667, 0.1667, 0.4071], ["C", 0.8333, 0.5, 0.4071], ["C", 0.0, 0.8333, 0.4071], ["C", 0.0, 0.3333, 0.4071], ["Si", 0.1667, 0.6667, 0.3718], ["Si", 0.3333, 0.0, 0.3718], ["Si", 0.1667, 0.1667, 0.3718], ["Si", 0.3333, 0.5, 0.3718], ["Si", 0.5, 0.8333, 0.3718], ["Si", 0.5, 0.3333, 0.3718], ["Si", 0.6667, 0.6667, 0.3718], ["Si", 0.8333, 0.0, 0.3718], ["Si", 0.6667, 0.1667, 0.3718], ["Si", 0.8333, 0.5, 0.3718], ["Si", 0.0, 0.8333, 0.3718], ["Si", 0.0, 0.3333, 0.3718], ["C", 1.0, 0.5, 0.3601], ["C", 0.1667, 0.8333, 0.3601], ["C", 0.0, 0.0, 0.3601], ["C", 0.1667, 0.3333, 0.3601], ["C", 0.3333, 0.6667, 0.3601], ["C", 0.3333, 0.1667, 0.3601], ["C", 0.5, 0.5, 0.3601], ["C", 0.6667, 0.8333, 0.3601], ["C", 0.5, 1.0, 0.3601], ["C", 0.6667, 0.3333, 0.3601], ["C", 0.8333, 0.6667, 0.3601], ["C", 0.8333, 0.1667, 0.3601], ["Si", 1.0, 0.5, 0.3246], ["Si", 0.1667, 0.8333, 0.3246], ["Si", 0.0, 0.0, 0.3246], ["Si", 0.1667, 0.3333, 0.3246], ["Si", 0.3333, 0.6667, 0.3246], ["Si", 0.3333, 0.1667, 0.3246], ["Si", 0.5, 0.5, 0.3246], ["Si", 0.6667, 0.8333, 0.3246], ["Si", 0.5, 1.0, 0.3246], ["Si", 0.6667, 0.3333, 0.3246], ["Si", 0.8333, 0.6667, 0.3246], ["Si", 0.8333, 0.1667, 0.3246], ["C", 0.1667, 0.6667, 0.3128], ["C", 0.3333, 0.0, 0.3128], ["C", 0.1667, 0.1667, 0.3128], ["C", 0.3333, 0.5, 0.3128], ["C", 0.5, 0.8333, 0.3128], ["C", 0.5, 0.3333, 0.3128], ["C", 0.6667, 0.6667, 0.3128], ["C", 0.8333, 0.0, 0.3128], ["C", 0.6667, 0.1667, 0.3128], ["C", 0.8333, 0.5, 0.3128], ["C", 0.0, 0.8333, 0.3128], ["C", 0.0, 0.3333, 0.3128], ["H", 0.1667, 0.6667, 0.2928], ["H", 0.3333, 0.0, 0.2928], ["H", 0.1667, 0.1667, 0.2928], ["H", 0.3333, 0.5, 0.2928], ["H", 0.5, 0.8333, 0.2928], ["H", 0.5, 0.3333, 0.2928], ["H", 0.6667, 0.6667, 0.2928], ["H", 0.8333, 0.0, 0.2928], ["H", 0.6667, 0.1667, 0.2928], ["H", 0.8333, 0.5, 0.2928], ["H", 0.0, 0.8333, 0.2928], ["H", 0.0, 0.3333, 0.2928], ["Si", 0.0054, 0.5062, 0.9994], ["Si", 0.1841, 0.8587, 0.0012], ["Si", 0.9959, 0.9979, 0.9989], ["Si", 0.1717, 0.3313, 0.995], ["Si", 0.3333, 0.6725, 0.9989], ["Si", 0.3201, 0.1407, 0.0005], ["Si", 0.4967, 0.5, 0.9982], ["Si", 0.6715, 0.8368, 0.9992], ["Si", 0.5026, 0.0018, 0.0104], ["Si", 0.6565, 0.3295, 0.0002], ["Si", 0.8354, 0.6645, 0.999], ["Si", 0.8339, 0.1743, 0.9978], ["C", 0.1694, 0.6763, 0.0107], ["C", 0.3405, 0.0016, 0.0174], ["C", 0.1643, 0.1626, 0.0107], ["C", 0.3327, 0.5033, 0.0101], ["C", 0.5027, 0.8337, 0.0121], ["C", 0.4896, 0.327, 0.0105], ["C", 0.6683, 0.6667, 0.0107], ["C", 0.8338, 0.0052, 0.0109], ["C", 0.6682, 0.1701, 0.0126], ["C", 0.8313, 0.4963, 0.011], ["C", 0.0024, 0.8346, 0.0112], ["C", 0.0051, 0.3374, 0.0101], ["Si", 0.1664, 0.668, 0.0467], ["Si", 0.3331, 0.0001, 0.0506], ["Si", 0.1662, 0.167, 0.0462], ["Si", 0.3322, 0.4998, 0.0459], ["Si", 0.5003, 0.8317, 0.048], ["Si", 0.4967, 0.3319, 0.0465], ["Si", 0.6673, 0.6667, 0.0463], ["Si", 0.8345, 0.0016, 0.0464], ["Si", 0.6683, 0.1684, 0.0482], ["Si", 0.8328, 0.4992, 0.0466], ["Si", 0.0001, 0.8329, 0.0467], ["Si", 0.0018, 0.3336, 0.0458], ["C", 0.1667, 0.5, 0.0588], ["C", 0.3333, 0.8333, 0.0588], ["C", 0.1667, 1.0, 0.0588], ["C", 0.3333, 0.3333, 0.0588], ["C", 0.5, 0.6667, 0.0588], ["C", 0.5, 0.1667, 0.0588], ["C", 0.6667, 0.5, 0.0588], ["C", 0.8333, 0.8333, 0.0588], ["C", 0.6667, 1.0, 0.0588], ["C", 0.8333, 0.3333, 0.0588], ["C", 0.0, 0.6667, 0.0588], ["C", 0.0, 0.1667, 0.0588], ["Si", 0.1667, 0.5, 0.0943], ["Si", 0.3333, 0.8333, 0.0943], ["Si", 0.1667, 1.0, 0.0943], ["Si", 0.3333, 0.3333, 0.0943], ["Si", 0.5, 0.6667, 0.0943], ["Si", 0.5, 0.1667, 0.0943], ["Si", 0.6667, 0.5, 0.0943], ["Si", 0.8333, 0.8333, 0.0943], ["Si", 0.6667, 1.0, 0.0943], ["Si", 0.8333, 0.3333, 0.0943], ["Si", 0.0, 0.6667, 0.0943], ["Si", 0.0, 0.1667, 0.0943], ["C", 0.1667, 0.6667, 0.1061], ["C", 0.3333, 0.0, 0.1061], ["C", 0.1667, 0.1667, 0.1061], ["C", 0.3333, 0.5, 0.1061], ["C", 0.5, 0.8333, 0.1061], ["C", 0.5, 0.3333, 0.1061], ["C", 0.6667, 0.6667, 0.1061], ["C", 0.8333, 0.0, 0.1061], ["C", 0.6667, 0.1667, 0.1061], ["C", 0.8333, 0.5, 0.1061], ["C", 0.0, 0.8333, 0.1061], ["C", 0.0, 0.3333, 0.1061], ["Si", 0.1667, 0.6667, 0.1415], ["Si", 0.3333, 0.0, 0.1415], ["Si", 0.1667, 0.1667, 0.1415], ["Si", 0.3333, 0.5, 0.1415], ["Si", 0.5, 0.8333, 0.1415], ["Si", 0.5, 0.3333, 0.1415], ["Si", 0.6667, 0.6667, 0.1415], ["Si", 0.8333, 0.0, 0.1415], ["Si", 0.6667, 0.1667, 0.1415], ["Si", 0.8333, 0.5, 0.1415], ["Si", 0.0, 0.8333, 0.1415], ["Si", 0.0, 0.3333, 0.1415], ["C", 1.0, 0.5, 0.1532], ["C", 0.1667, 0.8333, 0.1532], ["C", 0.0, 0.0, 0.1532], ["C", 0.1667, 0.3333, 0.1532], ["C", 0.3333, 0.6667, 0.1532], ["C", 0.3333, 0.1667, 0.1532], ["C", 0.5, 0.5, 0.1532], ["C", 0.6667, 0.8333, 0.1532], ["C", 0.5, 1.0, 0.1532], ["C", 0.6667, 0.3333, 0.1532], ["C", 0.8333, 0.6667, 0.1532], ["C", 0.8333, 0.1667, 0.1532], ["Si", 1.0, 0.5, 0.1886], ["Si", 0.1667, 0.8333, 0.1886], ["Si", 0.0, 0.0, 0.1886], ["Si", 0.1667, 0.3333, 0.1886], ["Si", 0.3333, 0.6667, 0.1886], ["Si", 0.3333, 0.1667, 0.1886], ["Si", 0.5, 0.5, 0.1886], ["Si", 0.6667, 0.8333, 0.1886], ["Si", 0.5, 1.0, 0.1886], ["Si", 0.6667, 0.3333, 0.1886], ["Si", 0.8333, 0.6667, 0.1886], ["Si", 0.8333, 0.1667, 0.1886], ["C", 0.1667, 0.6667, 0.2004], ["C", 0.3333, 0.0, 0.2004], ["C", 0.1667, 0.1667, 0.2004], ["C", 0.3333, 0.5, 0.2004], ["C", 0.5, 0.8333, 0.2004], ["C", 0.5, 0.3333, 0.2004], ["C", 0.6667, 0.6667, 0.2004], ["C", 0.8333, 0.0, 0.2004], ["C", 0.6667, 0.1667, 0.2004], ["C", 0.8333, 0.5, 0.2004], ["C", 0.0, 0.8333, 0.2004], ["C", 0.0, 0.3333, 0.2004], ["H", 0.1667, 0.6667, 0.2205], ["H", 0.3333, 0.0, 0.2205], ["H", 0.1667, 0.1667, 0.2205], ["H", 0.3333, 0.5, 0.2205], ["H", 0.5, 0.8333, 0.2205], ["H", 0.5, 0.3333, 0.2205], ["H", 0.6667, 0.6667, 0.2205], ["H", 0.8333, 0.0, 0.2205], ["H", 0.6667, 0.1667, 0.2205], ["H", 0.8333, 0.5, 0.2205], ["H", 0.0, 0.8333, 0.2205], ["H", 0.0, 0.3333, 0.2205], ["O", 0.2943, 0.6604, 0.8723], ["Ba", 0.5041, 0.8922, 0.7122], ["Ba", 0.3983, 0.2698, 0.9424], ["O", 0.6166, 0.3527, 0.8708], ["Ba", 0.0601, 0.8221, 0.5926], ["Ba", 0.3682, 0.9372, 0.8776], ["N", 0.1821, 0.3223, 0.9636], ["Ba", 0.3056, 0.3161, 0.6308], ["O", 0.982, 0.9757, 0.9688], ["O", 0.4357, 0.5946, 0.7084], ["O", 0.8584, 0.5458, 0.6891], ["Ba", 0.8312, 0.3356, 0.5733], ["N", 0.2664, 0.0042, 0.9742], ["O", 0.3072, 0.2312, 0.8932], ["O", 0.5201, 0.8052, 0.9161], ["O", 0.1586, 0.322, 0.5438], ["O", 0.1405, 0.5498, 0.6999], ["O", 0.8452, 0.1075, 0.8294], ["N", 0.6774, 0.5882, 0.7488], ["N", 0.4727, 0.4581, 0.5463], ["Ba", 0.912, 0.3714, 0.6699], ["O", 0.4988, 0.4992, 0.9679], ["O", 0.17, 0.1365, 0.8429], ["Hf", 0.1147, 0.598, 0.852], ["O", 0.1904, 0.3836, 0.5944], ["N", 0.3287, 0.6646, 0.5467], ["O", 0.5026, 0.9947, 0.543], ["Hf", 0.7708, 0.3266, 0.8926], ["O", 0.8461, 0.9002, 0.9048], ["Ba", 0.6681, 0.672, 0.9381], ["O", 0.1578, 0.4099, 0.6562], ["Hf", 0.3996, 0.2696, 0.8598], ["Ba", 0.7914, 0.4299, 0.7323], ["N", 0.8763, 0.8202, 0.821], ["O", 0.8433, 0.6567, 0.9685], ["O", 0.9827, 0.5137, 0.5446], ["N", 0.5035, 0.941, 0.599], ["N", 0.346, 0.3964, 0.7646], ["Ba", 0.1763, 0.313, 0.8059], ["Hf", 0.3278, 0.4943, 0.565], ["Ba", 0.6315, 0.8152, 0.6252], ["O", 0.4247, 0.1112, 0.8428], ["N", 0.4899, 0.6582, 0.5872], ["Hf", 0.502, 0.1925, 0.6903], ["O", 0.9966, 0.5853, 0.7623], ["Hf", 0.4786, 0.4757, 0.7348], ["N", 0.6993, 0.1097, 0.8869], ["O", 0.3649, 0.8725, 0.7499], ["O", 0.6638, 0.8441, 0.9691], ["O", 0.1754, 0.9626, 0.7933], ["Ba", 0.3866, 0.1251, 0.5639], ["O", 0.2503, 0.0774, 0.6052], ["O", 0.4581, 0.5744, 0.652], ["Ba", 0.2274, 0.5335, 0.9356], ["O", 0.9954, 0.9761, 0.5441], ["Hf", 0.6759, 0.9069, 0.892], ["Ba", 0.5769, 0.5454, 0.7952], ["N", 0.5374, 0.7643, 0.8118], ["Ba", 0.0174, 0.2114, 0.8695], ["Ba", 0.989, 0.1159, 0.5783], ["O", 0.9311, 0.3576, 0.9199], ["Ba", 0.6407, 0.5532, 0.6779], ["Hf", 0.4994, 0.8334, 0.5666], ["Ba", 0.3257, 0.817, 0.7977], ["Ba", 0.3887, 0.0013, 0.634], ["O", 0.6653, 0.8425, 0.5444], ["Ba", 0.7941, 0.647, 0.8644], ["O", 0.3394, 0.7076, 0.9691], ["N", 0.6334, 0.7869, 0.8606], ["Ba", 0.2064, 0.578, 0.7459], ["O", 0.6707, 0.1671, 0.6968], ["O", 0.3328, 0.0048, 0.6979], ["Hf", 0.308, 0.5697, 0.6777], ["O", 0.6358, 0.3119, 0.9698], ["O", 0.0758, 0.6955, 0.6323], ["N", 0.1211, 0.792, 0.8485], ["N", 0.4985, 0.3156, 0.7176], ["Ba", 0.9617, 0.1348, 0.9377], ["O", 0.6552, 0.3291, 0.5442], ["Ba", 0.701, 0.2333, 0.8336], ["Ba", 0.9339, 0.7671, 0.7699], ["Hf", 0.7331, 0.89, 0.828], ["Ba", 0.2473, 0.6164, 0.6185], ["Ba", 0.1082, 0.758, 0.6787], ["Ba", 0.7122, 0.6591, 0.5663], ["O", 0.3561, 0.7647, 0.6666], ["O", 0.7123, 0.4103, 0.9224], ["O", 0.8471, 0.8543, 0.6011], ["Hf", 0.0974, 0.9388, 0.8277], ["Hf", 0.4191, 0.6334, 0.8431], ["O", 0.8359, 0.167, 0.5447], ["Ba", 0.5328, 0.963, 0.9522], ["O", 0.1821, 0.8635, 0.5454], ["N", 0.4246, 0.4469, 0.8399], ["N", 0.2159, 0.562, 0.8236], ["N", 0.8098, 0.191, 0.9666], ["Ba", 0.3085, 0.0815, 0.7477], ["O", 0.5105, 0.2781, 0.657], ["Ba", 0.0584, 0.8326, 0.9454], ["N", 0.9202, 0.4277, 0.8644], ["O", 0.0105, 0.5215, 0.9682], ["Hf", 0.8274, 0.3752, 0.9507]]}, "definitions": "The barrier for holes is the channel's valence edge less the insulator's, and that for electrons is the insulator's conduction edge less the channel's. By our own rule, the glass's valence edge passes over one filled level for every 20 anions, which in oxides usually puts it 0.2 to 0.7 eV under the highest, and with nitrogen can put it further. Its conduction edge passes over up to as many empty levels that are spread over fewer than ten atoms.", "run_times": ["r²SCAN and HSE06 on the channel's crystal (8 atoms): 8 s on 16 vCPUs (Intel Xeon).", "melt, quench and vibrations of the glass with PET-MAD, 6 runs (92 atoms): 1,014 to 1,491 s each on 4 vCPUs (AMD EPYC, Intel Xeon).", "r²SCAN relaxation of the glass in the DFT code, 6 runs (92 atoms): 369 to 1,462 s each on 16 vCPUs (Intel Xeon).", "levels of the glass in the DFT code, once with HSE06 and twice with dielectric-dependent PBE0, 6 runs (92 atoms): 585 to 934 s each on 16 vCPUs (Intel Xeon).", "melt and quench of the insulator on the channel with PET-MAD, 10 runs (270 atoms): 1,152 to 1,790 s each on 16 vCPUs (AMD EPYC, Intel Xeon).", "r²SCAN relaxation of the stack in the DFT code, 10 runs (366 atoms): 453 to 1,149 s each on 16 vCPUs (Intel Xeon)."]}